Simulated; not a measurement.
{"subject": "A step of wet etching: the Si–Si bond of SiH(OSiH₃)(SiH₃)–SiH₃, attacked in water by HF, with 3 further water molecules", "context": "The cluster is a free molecule that stands for one site of silicon's native oxide, with no lattice to hold it. The etchant is met in dilute HF. Clusters and etchants are crossed systematically, so this needn't be a workable etch, and one step's rate isn't a film's etch rate.", "cluster_smiles": "[SiH3]O[SiH:1]([SiH3])[SiH3:2]", "etchant_smiles": "[FH:3]", "numbered_atoms": "1 is the centre, 2 leaves it, and 3 or an atom like it attacks. Protons on N, O, S and halogens are free to move, so the names are of the starting forms.", "total_charge": 0, "method": {"search": "A learned potential (OrbMol-v2), with a correction for the solvent that we fitted to DFT, searched at random for the complexes, intermediates and saddles, with protons passing directly or by way of the other molecules. It kept only paths on which the named etchant breaks the named bond, though a water may bind the centre too, and which leave the cluster's other bonds whole. So an attack by another of the molecules, on another bond or on a capping group may be faster. Most of that search ran on a quicker network that we taught to copy the potential, which then refined the lowest. All structures are closed shells, so no path by way of radicals, or of the solid's own electrons and holes, was searched.", "structures_and_vibrations": "B3LYP-D4 in PySCF, in a C-PCM continuum of water with SMD's radii (but at least 2 Å for metals), then converged the lowest candidates, followed each saddle downhill to both its ends by relaxations in short steps, and gave the vibrations, by differences of its forces. Its basis is def2-SVP on H to F, and def2-TZVP on heavier atoms without the main groups' f functions, with diffuse functions on N, chalcogens and halogens. Every structure, vibration and energy here is from DFT or beyond. ", "energies": "Final energies are single points by PySCF, in the def2-TZVPD basis with density fitting, in SMD's continuum of water at 25 °C, with SMD18's radii for Br and I and at least 2 Å for each metal. Elements past Kr have def2's scalar-relativistic core potentials, and there is no other relativity, no spin–orbit coupling and no counterpoise correction. The second continuum is C-PCM, with 1.2 times the van der Waals radii (1.32 Å for H, and at least 2.4 Å for metals) and no surface tensions. The values in a vacuum are on the same structures. There most ions with two or more negative charges don't bind their last electrons, which only the basis holds in. CCSD(T) is a composite estimate of its basis limit in a vacuum, with ωB97M-V's solvation energy added: Hartree–Fock in quadruple zeta, MP2's correlation extrapolated from triple and quadruple zeta (both by PySCF), and Psi4's DLPNO-CCSD(T) less its local MP2 in triple zeta, with its normal cut-offs, but for a tight one on pairs and looser ones on triples. The bases are jun-cc-pV(n+d)Z for H, B to F and Al to Cl, cc-pwCVnZ for the d block, and aug-cc-pwCVnZ less its highest diffuse shell for the heavier p block, with core potentials from Cu on. The d block's outer cores and the heavier p block's d shells are correlated, and other cores are frozen. On 14 small reactions of ours, the local approximation was 0.014 eV (0.6% of their mean size) from canonical CCSD(T) on average, and at most 0.04 eV (3%), and bound every complex a little too weakly.", "charges_and_bond_orders": "Charges, Wiberg's bond orders (both in intrinsic atomic orbitals) and frontier levels are ωB97M-V's in SMD. Atoms are numbered by their lines in that point's own structure, and angles are in degrees.", "free_energies": "A free energy adds to each method's energy the zero-point and thermal terms of a rigid rotor and harmonic oscillator, with Grimme's free-rotor entropy for soft modes, at 1 mol/L. Each state is the lowest arrangement that was found for it, with no symmetry number or entropy of conformers, so values are for one bond. Changes of conformer and of hydrogen bonds, the moves of protons away from an intermediate's centre or within the reactants' and products' complexes, and a metal's uptake of water are all taken to be fast.", "barriers_and_rates": "The barrier is the largest rise in free energy along the path, from the separate reactants, their complex, or any intermediate that is reached before that rise's top. B3LYP-D4, with estimated thermal terms, judges which minima off the path are so reached. But where such a minimum seemed deep enough to raise the barrier, and its way in lay within about 30 kJ/mol of that top, ωB97M-V at 25 °C settles it for all methods. Every method's barrier is along the path that is lowest by ωB97M-V, which needn't be its own lowest. Rates are Eyring's, with no tunnelling or recrossing. The continuum is that of pure water at 25 °C at every temperature, which is a rough stand-in for a hot or concentrated bath, and its own entropy is counted in the energy. Bringing molecules together costs a gas's entropy here, so a barrier from the separate reactants probably grows too fast with temperature, by roughly 15 kJ/mol in 100 K, and these rates give no reliable activation energy."}, "known_errors": "These calculations missed their check against measurements, in every method. On 31 measured rates of molecules in water, ωB97M-V's barriers are 13 kJ/mol (17%) off on average, which is over a hundredfold in rate. It orders 49 of 53 clearly different pairs of molecules' rates rightly, but its differences are about as far off as the measured ones are large. Against 19 etch rates of Si, Ge and their compounds, each taken as one site's barrier, it's 27 kJ/mol (30%) off, and orders only 16 of 21 clear pairs rightly, so it doesn't predict selectivities. Its 22 activation energies are 30 kJ/mol (51%) too low on average. No molecule tested an oxidation, fluoride's attack on Si, or any bond of Si or Ge but Si–O, and nothing tested HfO₂, ZrO₂, a low-k film or any III–V compound but AlN. For Si–Si and Si–H bonds, ωB97M-V's barriers are 4 kJ/mol (5%) off on average against five etch rates of silicon, in baths with no oxidant. In our own tests, three new searches in place of the one, with an earlier and less thorough way of following them up, moved 102 barriers by 4 kJ/mol (6%) on average, 13 of them by over 10, and by at most 26. Converging and vibrating the structures again in a triple-zeta basis on every atom moved 21 smaller cases' barriers by 1.2 kJ/mol (1.4%) on average, and by at most 4. The forces leave out the grid's response. Adding it, on a finer grid, moved 34 structures' free energies by 0.3 kJ/mol on average (0.4% of a typical barrier), and by at most 3.", "separate_reactants": {"about": "The zero of every level is the cluster alone at 1 mol/L, and the etchant together with its waters at 1 mol/L, each in the continuum.", "cluster": {"centre": "Si3", "centre's_charge": 0.69, "centre's_neighbours": [{"atoms": "Si3–Si5", "group": "SiH₃, which leaves", "length_ang": 2.353, "bond_order": 0.96, "charge": 0.36}, {"atoms": "Si3–O2", "group": "O(Si)", "length_ang": 1.66, "bond_order": 0.72, "charge": -1.01, "hydrogen_bonds_accepted": 0, "angle_from_the_leaving_atom": 110}, {"atoms": "Si3–Si4", "group": "SiH₃", "length_ang": 2.354, "bond_order": 0.96, "charge": 0.35, "angle_from_the_leaving_atom": 111}, {"atoms": "Si3–H9", "group": "H", "length_ang": 1.487, "bond_order": 0.92, "charge": -0.14, "angle_from_the_leaving_atom": 110}], "highest_filled_eV": -9.36, "lowest_empty_eV": 0.817}, "etchant_with_its_waters": {"molecules": "HF + 3 H₂O", "highest_filled_eV": -11.694}}, "mechanism": "associative: the centre takes a new group, and the bond breaks afterwards", "lowest_path_found": [{"point": "the reactants' complex", "molecules": "Si₄H₁₀O + HF + 3 H₂O", "free_energy_at_25_C_kJ_per_mol": {"ωB97M-V": 31.3, "PBE0-D3(BJ)": 29.1, "r²SCAN-D4": 30.1, "LC-ωPBE-D3(BJ)": 31.2, "CCSD(T)": 33.2, "ωB97M-V in C-PCM": 35.2}, "energy_without_thermal_terms_by_ωB97M-V_kJ_per_mol": -20.3, "centre": "Si3", "centre's_charge": 0.65, "centre's_neighbours": [{"atoms": "Si3–Si5", "group": "SiH₃, which leaves", "length_ang": 2.349, "bond_order": 0.97, "charge": 0.38}, {"atoms": "Si3–O2", "group": "O(Si)", "length_ang": 1.681, "bond_order": 0.69, "charge": -0.99, "hydrogen_bonds_accepted": 1, "angle_from_the_leaving_atom": 108}, {"atoms": "Si3–Si4", "group": "SiH₃", "length_ang": 2.351, "bond_order": 0.97, "charge": 0.38, "angle_from_the_leaving_atom": 113}, {"atoms": "Si3–H13", "group": "H", "length_ang": 1.49, "bond_order": 0.92, "charge": -0.14, "angle_from_the_leaving_atom": 110}]}, {"point": "saddle 1", "what": "Between the two ends of its descents, Si3–F6 forms, H22 moves from O9 to O7 and H26 moves from F6 to O9.", "unstable_mode_per_cm": "493i", "that_mode_mostly_changes": ["O9–H22", "O7–H22"], "free_energy_at_25_C_kJ_per_mol": {"ωB97M-V": 52.4, "PBE0-D3(BJ)": 55.7, "r²SCAN-D4": 48.2, "LC-ωPBE-D3(BJ)": 52.2, "CCSD(T)": 70.9, "ωB97M-V in C-PCM": 63.2}, "energy_without_thermal_terms_by_ωB97M-V_kJ_per_mol": -4.4, "centre": "Si3", "centre's_charge": 0.69, "centre's_neighbours": [{"atoms": "Si3–Si5", "group": "SiH₃, which leaves", "length_ang": 2.345, "bond_order": 0.96, "charge": 0.37}, {"atoms": "Si3–O2", "group": "O(Si)", "length_ang": 1.781, "bond_order": 0.53, "charge": -1.02, "hydrogen_bonds_accepted": 1, "angle_from_the_leaving_atom": 102}, {"atoms": "Si3–Si4", "group": "SiH₃", "length_ang": 2.348, "bond_order": 0.96, "charge": 0.34, "angle_from_the_leaving_atom": 117}, {"atoms": "Si3–F6", "group": "F", "length_ang": 2.022, "bond_order": 0.27, "charge": -0.66, "hydrogen_bonds_accepted": 1, "angle_from_the_leaving_atom": 84}, {"atoms": "Si3–H13", "group": "H", "length_ang": 1.48, "bond_order": 0.91, "charge": -0.16, "angle_from_the_leaving_atom": 117}], "other_changing_bonds": [{"atoms": "F6–H26", "length_ang": 1.508, "bond_order": 0.16}, {"atoms": "O7–H22", "length_ang": 1.18, "bond_order": 0.45}, {"atoms": "O9–H22", "length_ang": 1.244, "bond_order": 0.39}]}, {"point": "intermediate 1", "what": "an adduct", "molecules": "Si₄H₁₀OF⁻ + H₃O⁺ + 2 H₂O", "free_energy_at_25_C_kJ_per_mol": {"ωB97M-V": 43.6, "PBE0-D3(BJ)": 46.3, "r²SCAN-D4": 44.5, "LC-ωPBE-D3(BJ)": 44.2, "CCSD(T)": 58.1, "ωB97M-V in C-PCM": 57.3}, "energy_without_thermal_terms_by_ωB97M-V_kJ_per_mol": -12.1, "centre": "Si3", "centre's_charge": 0.75, "centre's_neighbours": [{"atoms": "Si3–Si5", "group": "SiH₃, which leaves", "length_ang": 2.354, "bond_order": 0.95, "charge": 0.34}, {"atoms": "Si3–O2", "group": "O(Si)", "length_ang": 1.924, "bond_order": 0.4, "charge": -0.99, "hydrogen_bonds_accepted": 1, "angle_from_the_leaving_atom": 91}, {"atoms": "Si3–Si4", "group": "SiH₃", "length_ang": 2.352, "bond_order": 0.95, "charge": 0.34, "angle_from_the_leaving_atom": 122}, {"atoms": "Si3–F6", "group": "F", "length_ang": 1.787, "bond_order": 0.41, "charge": -0.68, "hydrogen_bonds_accepted": 0, "angle_from_the_leaving_atom": 90}, {"atoms": "Si3–H13", "group": "H", "length_ang": 1.491, "bond_order": 0.89, "charge": -0.17, "angle_from_the_leaving_atom": 119}]}, {"point": "saddle 2", "what": "Between the two ends of its descents, Si3–Si5 breaks, H20 moves from O8 to Si5 and H25 moves from O9 to O8.", "unstable_mode_per_cm": "528i", "that_mode_mostly_changes": ["O9–H25", "O8–H25"], "free_energy_at_25_C_kJ_per_mol": {"ωB97M-V": 86.4, "PBE0-D3(BJ)": 90.0, "r²SCAN-D4": 84.0, "LC-ωPBE-D3(BJ)": 100.1, "CCSD(T)": 104.8, "ωB97M-V in C-PCM": 99.0}, "energy_without_thermal_terms_by_ωB97M-V_kJ_per_mol": 37.8, "centre": "Si3", "centre's_charge": 1.21, "centre's_neighbours": [{"atoms": "Si3–Si5", "group": "SiH₃, which leaves", "length_ang": 3.349, "bond_order": 0.12, "charge": -0.21}, {"atoms": "Si3–O2", "group": "O(Si)", "length_ang": 1.651, "bond_order": 0.72, "charge": -1.0, "hydrogen_bonds_accepted": 1, "angle_from_the_leaving_atom": 95}, {"atoms": "Si3–Si4", "group": "SiH₃", "length_ang": 2.342, "bond_order": 0.95, "charge": 0.34, "angle_from_the_leaving_atom": 78}, {"atoms": "Si3–F6", "group": "F", "length_ang": 1.648, "bond_order": 0.58, "charge": -0.6, "hydrogen_bonds_accepted": 0, "angle_from_the_leaving_atom": 159}, {"atoms": "Si3–H13", "group": "H", "length_ang": 1.477, "bond_order": 0.87, "charge": -0.17, "angle_from_the_leaving_atom": 60}], "other_changing_bonds": [{"atoms": "Si5–H20", "length_ang": 2.208, "bond_order": 0.21}, {"atoms": "O8–H20", "length_ang": 1.038, "bond_order": 0.65}, {"atoms": "O8–H25", "length_ang": 1.197, "bond_order": 0.43}, {"atoms": "O9–H25", "length_ang": 1.219, "bond_order": 0.41}]}, {"point": "the products' complex", "molecules": "Si₃H₇OF + SiH₄ + 3 H₂O", "free_energy_at_25_C_kJ_per_mol": {"ωB97M-V": -84.2, "PBE0-D3(BJ)": -51.9, "r²SCAN-D4": -66.4, "LC-ωPBE-D3(BJ)": -66.9, "CCSD(T)": -76.2, "ωB97M-V in C-PCM": -82.8}, "energy_without_thermal_terms_by_ωB97M-V_kJ_per_mol": -129.4, "centre": "Si3", "centre's_charge": 1.24, "centre's_neighbours": [{"atoms": "Si3–Si5", "group": "SiH₄, which leaves", "length_ang": 4.142, "bond_order": 0, "charge": 0.57}, {"atoms": "Si3–O2", "group": "O(Si)", "length_ang": 1.649, "bond_order": 0.73, "charge": -1.0, "hydrogen_bonds_accepted": 1}, {"atoms": "Si3–Si4", "group": "SiH₃", "length_ang": 2.344, "bond_order": 0.94, "charge": 0.34}, {"atoms": "Si3–F6", "group": "F", "length_ang": 1.645, "bond_order": 0.58, "charge": -0.6, "hydrogen_bonds_accepted": 0}, {"atoms": "Si3–H13", "group": "H", "length_ang": 1.473, "bond_order": 0.89, "charge": -0.17}], "imaginary_modes_counted_as_real_per_cm": ["16i"]}], "barrier": {"at_25_C_kJ_per_mol": {"ωB97M-V": 86.4, "PBE0-D3(BJ)": 90.0, "r²SCAN-D4": 84.0, "LC-ωPBE-D3(BJ)": 100.1, "CCSD(T)": 104.8, "ωB97M-V in C-PCM": 99.0}, "range_over_the_methods_kJ_per_mol": 20.8, "that_range_as_percent_of_ωB97M-V's_barrier": 24, "by_ωB97M-V_it_runs": "from the separate reactants to saddle 2", "its_parts_by_ωB97M-V_kJ_per_mol": {"energy_in_a_vacuum": 92.1, "the_continuum": -54.2, "zero_point_energy": -4.0, "thermal_enthalpy": -0.1, "minus_T_times_entropy": 52.6}, "the_same_rise_by_the_structures'_B3LYP-D4_kJ_per_mol": 105.1}, "rates": [{"celsius": 25, "barrier_by_ωB97M-V_kJ_per_mol": 86.4, "log10_of_the_rate_per_second_with_1_mol_per_L_of_etchant": {"ωB97M-V": -2.3, "PBE0-D3(BJ)": -3.0, "r²SCAN-D4": -1.9, "LC-ωPBE-D3(BJ)": -4.7, "CCSD(T)": -5.6, "ωB97M-V in C-PCM": -4.6}, "log10_of_the_dilute_rate_constant_from_the_separate_reactants_by_ωB97M-V_L_per_mol_s": -2.3}, {"celsius": 80, "barrier_by_ωB97M-V_kJ_per_mol": 96.4, "log10_of_the_rate_per_second_with_1_mol_per_L_of_etchant": {"ωB97M-V": -1.4, "PBE0-D3(BJ)": -1.9, "r²SCAN-D4": -1.0, "LC-ωPBE-D3(BJ)": -3.4, "CCSD(T)": -4.1, "ωB97M-V in C-PCM": -3.3}}], "net_reaction": {"about": "That bond's reaction with the neutral reagent, between separate molecules in the continuum with no explicit water, each at 1 mol/L but for water, which is pure. Against eight measured equilibria, ωB97M-V's net reactions are 28 kJ/mol (109%) too favourable for the four in which HF replaces a borate's OH, and 6 (47%) off on average for the rest. Against the NBS tables (Wagman et al., J. Phys. Chem. Ref. Data 11, Suppl. 2, 1982), ωB97M-V in SMD hydrates a lone HF 14 kJ/mol (43%) too weakly, and a water 4 kJ/mol (16%) too strongly, which by itself makes the side with HF too high.", "smiles": "F + [SiH3]O[SiH]([SiH3])[SiH3] >> F[SiH]([SiH3])O[SiH3] + [SiH4]", "free_energy_at_25_C_kJ_per_mol": {"ωB97M-V": -142.1, "PBE0-D3(BJ)": -117.6, "r²SCAN-D4": -135.6, "LC-ωPBE-D3(BJ)": -125.6, "CCSD(T)": -136.1, "ωB97M-V in C-PCM": -143.5}, "energy_without_thermal_terms_by_ωB97M-V_kJ_per_mol": -136.5}, "other_saddles_or_held_points": {"about": "These are the structures' own B3LYP-D4 energies, with no thermal terms, above the reactants' complex. None is on the paths above.", "list": [{"between": ["intermediate 1", "an intermediate with the bond broken and a new group on the centre"], "is_a_saddle": false, "energy_kJ_per_mol": 80.8, "changing_bonds_ang": ["Si–Si 3.82"]}]}, "starts_in_the_search": 8728, "series": ["SiH–SiH₃, with SiH₃ or OSiH₃ on the centre, in which what changes is the number of OSiH₃ groups on the centre", "SiH(OSiH₃)(SiH₃)–SiH₃ with each etchant"], "structures_ang": {"the separate cluster": ["Si -1.988 0.115 1.607", "O -0.361 0.259 1.408", "Si 0.910 0.146 0.347", "Si 0.977 -1.999 -0.621", "Si 0.717 1.803 -1.314", "H -2.421 -1.257 1.243", "H -2.692 1.095 0.742", "H -2.300 0.384 3.029", "H 2.152 0.371 1.133", "H 2.162 -2.101 -1.514", "H 1.068 -3.056 0.421", "H -0.248 -2.240 -1.430", "H 0.690 3.165 -0.717", "H -0.537 1.604 -2.089", "H 1.871 1.711 -2.247"], "the reactants' complex": ["Si 3.395 0.513 0.060", "O 1.824 0.110 0.427", "Si 1.076 -0.968 1.477", "Si -0.603 -2.132 0.313", "Si 0.235 0.245 3.305", "F -2.150 1.863 -0.066", "O -3.392 0.257 -1.969", "O -0.018 1.546 -1.123", "O -0.894 -0.073 -3.088", "H 4.118 -0.693 -0.410", "H 4.065 1.055 1.266", "H 3.341 1.535 -1.007", "H 2.112 -1.933 1.943", "H -0.089 -2.616 -0.995", "H -1.782 -1.262 0.076", "H -1.026 -3.298 1.133", "H 1.334 0.954 4.014", "H -0.754 1.248 2.832", "H -0.436 -0.680 4.257", "H -3.097 0.865 -1.259", "H -4.004 0.779 -2.510", "H -1.211 1.732 -0.482", "H 0.631 1.080 -0.553", "H -0.225 0.917 -1.869", "H -0.620 -0.998 -3.000", "H -1.830 -0.047 -2.772"], "saddle 1": ["Si 2.492 -1.852 -0.741", "O 1.640 -0.518 -0.318", "Si 0.300 -0.161 0.800", "Si -1.410 -1.242 -0.393", "Si 1.035 -1.184 2.778", "F -1.262 0.424 1.943", "O -1.347 2.566 -1.538", "O 0.855 1.324 -2.217", "O -2.082 2.501 0.770", "H 3.850 -1.826 -0.141", "H 2.629 -1.899 -2.220", "H 1.801 -3.088 -0.283", "H 0.503 1.300 0.675", "H -0.904 -1.984 -1.585", "H -2.443 -0.285 -0.881", "H -2.116 -2.232 0.469", "H 2.308 -1.942 2.603", "H 0.019 -2.145 3.290", "H 1.268 -0.175 3.849", "H 1.225 0.645 -1.602", "H -2.046 2.184 -2.095", "H -1.693 2.497 -0.412", "H -0.497 2.051 -1.748", "H 0.720 0.861 -3.058", "H -3.053 2.516 0.783", "H -1.793 1.664 1.271"], "intermediate 1": ["Si 1.253 0.764 -2.444", "O 0.830 0.258 -0.938", "Si 1.059 -1.547 -0.312", "Si 2.235 -0.805 1.585", "Si -1.270 -1.890 -0.286", "F 1.309 -3.225 0.251", "O -0.495 1.807 0.462", "O -2.776 2.032 -0.773", "O -1.029 0.728 2.773", "H 0.581 -0.044 -3.496", "H 0.838 2.183 -2.591", "H 2.721 0.666 -2.655", "H 1.811 -1.837 -1.566", "H 1.677 -1.406 2.831", "H 2.252 0.672 1.778", "H 3.658 -1.250 1.508", "H -1.637 -3.264 -0.733", "H -1.801 -1.750 1.104", "H -2.038 -0.930 -1.129", "H -1.201 -0.224 2.685", "H -0.677 1.380 1.363", "H 0.096 1.133 -0.130", "H -2.967 1.175 -1.190", "H -2.737 2.664 -1.509", "H -0.310 0.795 3.422", "H -1.385 1.915 -0.011"], "saddle 2": ["Si -1.181 -0.595 2.371", "O -1.237 0.207 0.913", "Si -0.832 1.662 0.247", "Si 0.019 1.489 -1.929", "Si 2.451 1.320 0.812", "F -2.295 2.397 0.056", "O -2.430 -1.473 -1.065", "O 1.275 -1.639 0.348", "O -0.048 -2.463 -1.496", "H -2.277 -0.090 3.232", "H 0.121 -0.359 3.030", "H -1.384 -2.031 2.090", "H -0.160 2.529 1.235", "H -1.104 1.661 -2.896", "H 0.991 2.585 -2.165", "H 0.657 0.182 -2.197", "H 3.928 0.988 0.645", "H 2.465 2.723 0.239", "H 2.458 1.668 2.290", "H 1.516 -0.629 0.362", "H -0.983 -2.087 -1.405", "H -2.199 -0.827 -0.367", "H -2.804 -0.946 -1.789", "H 2.118 -2.123 0.379", "H 0.635 -2.010 -0.593", "H 0.299 -2.140 -2.345"], "the products' complex": ["Si -0.517 -0.509 1.774", "O 0.140 -0.525 0.250", "Si 0.435 0.436 -1.057", "Si -0.257 2.664 -0.834", "Si 3.252 1.221 1.876", "F 2.078 0.476 -1.123", "O -2.295 0.419 -1.285", "O -0.230 -3.234 -0.716", "O -2.559 -2.258 -1.835", "H -0.316 0.821 2.392", "H -1.964 -0.811 1.687", "H 0.172 -1.554 2.562", "H 0.085 -0.288 -2.292", "H 0.904 3.555 -0.573", "H -0.912 3.104 -2.092", "H -1.216 2.793 0.292", "H 2.101 2.080 1.513", "H 4.336 1.382 0.879", "H 3.752 1.622 3.215", "H -2.445 -0.544 -1.452", "H -2.845 0.627 -0.516", "H 0.431 -3.533 -1.359", "H 0.108 -2.381 -0.385", "H 2.816 -0.195 1.926", "H -3.303 -2.693 -1.391", "H -1.750 -2.676 -1.452"]}, "run_times": ["search by a learned potential (OrbMol-v2) plus a model of solvation (26 atoms): 865 s on 32 vCPUs (AMD EPYC).", "convergence of saddles, with the descents to their ends, by B3LYP-D4 in C-PCM water, in PySCF, 5 runs (26 atoms): 535 to 2,414 s each on 8 vCPUs (AMD EPYC, Intel Xeon).", "relaxation of the lowest candidates by B3LYP-D4 in C-PCM water, in PySCF, 3 runs (26 atoms): 363 to 396 s each on 8 vCPUs (AMD EPYC).", "vibrations by B3LYP-D4 in C-PCM water, in PySCF, 6 runs (15 to 26 atoms): 179 to 930 s each on 16 vCPUs (AMD EPYC, Intel Xeon).", "search by a learned potential (OrbMol-v2) plus a model of solvation, 3 runs (11 to 15 atoms): 94 to 238 s each on 16 vCPUs (AMD EPYC).", "relaxation of the lowest candidates by B3LYP-D4 in C-PCM water, in PySCF, 5 runs (2 to 15 atoms): 12 to 197 s each on 4 vCPUs (AMD EPYC).", "vibrations by B3LYP-D4 in C-PCM water, in PySCF, 4 runs (2 to 12 atoms): 7 to 217 s each on 4 vCPUs (AMD EPYC).", "search by a learned potential (OrbMol-v2) plus a model of solvation, 2 runs (2 to 5 atoms): 11 to 16 s each on 4 vCPUs (AMD EPYC).", "def2-TZVPD single points in PySCF, in four functionals in SMD water, and in ωB97M-V also in C-PCM and a vacuum, 10 runs (2 to 26 atoms): 11 to 944 s each on 4 vCPUs (AMD EPYC)."]}